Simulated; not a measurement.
{"formula": "BaZn2As2", "space_group": "P-3m1", "property": "relaxed structure and formation energy", "method": {"name": "r²SCAN", "program": "dft", "known_error": "On compounds other than oxides and halides in our tests, it missed measured formation enthalpies by 0.06 eV per atom and volumes by 1.6% on average. Its competing phases and elements may have used any of our builds. Put on one zero, their energies agreed within 0.13 meV per atom in nine of ten, but about one magnetic run in fifty ended in another state."}, "notes": ["A learned potential took the relaxation's first steps, and DFT finished it. No distortion of lower symmetry was looked for, except any that an order of spins or orbitals brings, so the crystal may be unstable against one.", "The hull is built from a list of measured and predicted phases of these elements, in the same method. Most of those were relaxed by a learned potential and then loosely by DFT, which in a few left the potential's cell as it was.", "The formation energy is relative to bcc Ba, hcp Zn and black As (not its usual form)."], "caution": "Some of these results are doubtful; see the notes after them.", "values": {"formation_energy_eV_per_atom": -0.801, "energy_above_hull_meV_per_atom": 39, "cohesive_energy_eV_per_atom": 2.94, "band_gap_eV": 0.54, "gap_is_direct": false, "least_direct_gap_eV": 0.61, "density_g_per_cm3": 5.76, "volume_Å3_per_atom": 24.08, "magnetic_order": "none", "dimensions_of_bonding": 3, "is_polar": false, "nearest_neighbours_Å": {"Zn–As": 2.57, "Ba–As": 3.28}, "neighbours": {"Ba": "6 As at 3.28 Å [BaAs₆ octahedron, angles 81 to 99°]", "Zn": "4 As (3 at 2.57 and 1 at 2.58 Å) and 3 Zn at 3.11 Å [ZnAs₄ tetrahedron, angles 106 to 113°]", "As": "4 Zn (3 at 2.57 and 1 at 2.58 Å) and 3 Ba at 3.28 Å"}, "shortest_distances_of_other_pairs_Å": {"Ba–Zn": 3.77}, "lowest_mixture_of_other_formulas": [{"formula": "Ba2Zn2As3", "space_group": "C2/m", "share_of_atoms": 0.688, "formation_energy_eV_per_atom": -0.957, "structure_is_by_analogy": true}, {"formula": "Zn3As2", "space_group": "I4_1/acd", "share_of_atoms": 0.263, "formation_energy_eV_per_atom": -0.221, "structure_is_from": "the Materials Project"}, {"formula": "BaZn13", "space_group": "Fm-3c", "share_of_atoms": 0.049, "formation_energy_eV_per_atom": -0.216, "structure_is_from": "the Materials Project"}], "energy_above_that_mixture_meV_per_atom": -73}, "measured": ["Measured on BaZn2As2 (tetragonal ThCr2Si2-type (beta), I4/mmm): band gap 0.23 eV (ceramic, four-probe dc conductivity).", "Measured on BaZn2As2 (Pnma): volume 23.19 Å³/atom (diffraction)."], "structure": {"cell": {"a": 4.279, "c": 7.594}, "sites": [["Ba", "1a", 0, 0, 0], ["Zn", "2d", "1/3", "2/3", 0.3753], ["As", "2d", "1/3", "2/3", 0.7156]], "relaxed_in": "r²SCAN", "before_relaxation": {"source": "a calculated one from the Open Quantum Materials Database", "space_group": "P-3m1", "cell": {"a": 4.33, "c": 7.611}, "sites": [["Ba", "1a", 0, 0, 0], ["Zn", "2d", "1/3", "2/3", 0.3736], ["As", "2d", "1/3", "2/3", 0.7168]]}}, "notes_on_the_results": {"notes": ["With a gap as narrow as this crystal's, r²SCAN can put the wrong valley lowest, as it does in Ge.", "Through its 6 As, Ba shares edges with 6 Ba and 6 Zn, and corners with 12 Zn. Through its 4 As, Zn shares edges with 3 Ba and 3 Zn, and corners with 6 Ba and 6 Zn (Zn–As–Zn 113°).", "The crystal lies 39 meV per atom above another structure of this formula, a measured one (COD 7221354) in space group Pnma. That structure has a formation energy of −0.840 eV per atom and 23.2 Å³ per atom, and is listed with 20 atoms in its primitive cell. On its own mesh of k-points, that structure's gap is 0.6 eV in r²SCAN (a full calculation, which looks between those k-points, may find it up to 1 eV narrower, or closed).", "The relaxed crystal is itself among the listed phases, one built by analogy with a form of SrZn₂As₂.", "No moments survive from a start with parallel spins.", "The band gap is indirect, from Γ to A. The least direct gap lies at Γ.", "At its size, the gap in r²SCAN is typically 20 to 40% too narrow, by our tests, and can be under half the real one."]}, "run_times": {"relaxation_and_ground_state": ["The learned potential PET-MAD, first guess at the structure, which DFT may not use (5 atoms): 11 s on 4 vCPUs (AMD EPYC).", "r²SCAN single point, 3 runs (5 atoms): from 7 s (576 k-points) to 10 s (375 k-points) on 4 vCPUs (Intel Xeon), summing to 25 s.", "r²SCAN relaxation (5 atoms, 196 k-points, 5 steps): 7 s on 4 vCPUs (Intel Xeon).", "r²SCAN single point with band energies, 2 runs (5 atoms, 243 k-points): 7 s (bands at 139 k-points) and 7 s (bands at 13 k-points) on 4 vCPUs (Intel Xeon).", "Together these used 3.8 vCPU-minutes."]}}